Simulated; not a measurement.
{"formula": "C15H20O3", "space_group": "P-1", "property": "orbital make-up of the electronic states", "method": {"name": "r²SCAN+rVV10, with Löwdin's projections of the states", "program": "our DFT code", "known_error": "In our tests on 61 crystals, our DFT code and VASP agreed within 0.05 eV on a centre and 1 point on a share nine times in ten, but another choice of orbitals often changes a share by 10 to 60% of itself, and typically moves a centre by 0.1 eV, or by 0.3 for an early metal's d and 0.7 for a metal's p."}, "notes": ["Our DFT code projects the states on free atoms' orbitals, made orthogonal by Löwdin's method, and our own script averages over energy, so counts and shares are approximate.", "A shell's centre is the mean energy of the middle 80% of its filled states, over all its element's atoms, and its marks are the means around their 10% and 90% points. Its count includes its share of the bonds, so a formally empty shell has one too.", "What a shell has below the lowest energy that is counted, as in the 2s bands of N, O and F, is left out, so its count can be short.", "Energies are from the valence-band top, and states are counted down to −12 eV. A shell may have gaps between its marks, so its centre is a mean and needn't be a level. Weight in a distant band can pull a mark far out, and the centre too.", "The shares of the highest filled and the lowest empty state are means over any states that are degenerate with them. Those within 0.3 eV can differ, since a flatter band nearby can outweigh that state.", "The rest of the states lies in shells that aren't named, such as most elements' outer s, or in no orbital, as between the atoms.", "The remaining notes are on the crystal's structure and ground state.", "In a crystal of molecules, the gap in r²SCAN+rVV10 was typically 35 to 45% narrower than by G₀W₀ in our tests."], "values": {"filled_shells": {"C 2p": {"electrons_per_atom": 2.9, "centre_eV": -4.41, "lower_mark_eV": -8.7, "upper_mark_eV": -1.1}, "H 1s": {"electrons_per_atom": 0.7, "centre_eV": -4.92, "lower_mark_eV": -9.6, "upper_mark_eV": -2.1}, "O 2p": {"electrons_per_atom": 4.6, "centre_eV": -3.76, "lower_mark_eV": -8.2, "upper_mark_eV": -0.9}}, "shares_within_0.3_eV_of_the_valence_band_top_percent": {"C 2p": 87, "O 2p": 7, "H 1s": 5, "the rest": 1}, "shares_within_0.3_eV_of_the_conduction_band_bottom_percent": {"C 2p": 86, "H 1s": 4, "O 2p": 2, "the rest": 8}, "shares_of_the_highest_filled_state_percent": {"C 2p": 88, "O 2p": 6, "H 1s": 5, "the rest": 1}, "shares_of_the_lowest_empty_state_percent": {"C 2p": 83, "H 1s": 7, "the rest": 9}}, "structure": {"cell": {"a": 5.829, "b": 7.531, "c": 14.903, "alpha": 96.27, "beta": 93.87, "gamma": 111.18}, "sites": [["C", "2i", 0.0141, 0.0063, 0.3171], ["C", "2i", 0.0236, 0.4647, 0.1749], ["C", "2i", 0.0579, 0.1814, 0.7487], ["C", "2i", 0.0678, 0.7954, 0.5599], ["C", "2i", 0.052, 0.6304, 0.1207], ["C", "2i", 0.0706, 0.3467, 0.6943], ["C", "2i", 0.145, 0.9678, 0.6197], ["C", "2i", 0.1292, 0.8212, 0.1829], ["C", "2i", 0.1548, 0.5406, 0.7545], ["C", "2i", 0.1594, 0.3513, 0.4395], ["C", "2i", 0.2448, 0.1544, 0.3187], ["C", "2i", 0.3174, 0.3251, 0.3782], ["C", "2i", 0.3513, 0.2188, 0.0452], ["C", "2i", 0.3624, 0.0656, 0.0989], ["C", "2i", 0.3938, 0.115, 0.6089], ["H", "2i", 0.042, 0.672, 0.8706], ["H", "2i", 0.124, 0.3943, 0.9192], ["H", "2i", 0.1143, 0.6863, 0.3406], ["H", "2i", 0.1649, 0.6537, 0.7131], ["H", "2i", 0.192, 0.7786, 0.5114], ["H", "2i", 0.1906, 0.3478, 0.6413], ["H", "2i", 0.1909, 0.6421, 0.0735], ["H", "2i", 0.2049, 0.484, 0.2096], ["H", "2i", 0.2132, 0.4836, 0.4867], ["H", "2i", 0.1884, 0.1632, 0.9949], ["H", "2i", 0.337, 0.3369, 0.0911], ["H", "2i", 0.306, 0.1209, 0.8242], ["H", "2i", 0.3125, 0.8552, 0.2189], ["H", "2i", 0.341, 0.5739, 0.7883], ["H", "2i", 0.3748, 0.1382, 0.273], ["H", "2i", 0.378, 0.1864, 0.5499], ["H", "2i", 0.4707, 0.224, 0.6683], ["H", "2i", 0.4965, 0.4364, 0.3762], ["H", "2i", 0.5235, 0.0433, 0.5958], ["H", "2i", 0.518, 0.2716, 0.0118], ["O", "2i", 0.1429, 0.9714, 0.1272], ["O", "2i", 0.2973, 0.2308, 0.7975], ["O", "2i", 0.4519, 0.968, 0.8831]], "relaxed_in": "r²SCAN+rVV10", "starting_structure": "a measured one from the Crystallography Open Database"}, "ground_state": {"method": "r²SCAN+rVV10", "program": "our DFT code", "energy_above_hull_meV_per_atom": 124, "magnetic_order": "none"}, "notes_on_the_results": {"notes": ["The remaining notes are on the crystal's structure and ground state.", "Its volume ends 9% smaller than in the measured structure from which it began. The calculation leaves out thermal and zero-point expansion."]}, "run_times": {"this_property": ["Our DFT code, r²SCAN+rVV10 single point with density of states (76 atoms, 60 k-points, 352-point k-mesh for the density of states): 2.9 min on 16 vCPUs (AMD EPYC)."]}}